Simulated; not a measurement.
{"formula": "HfNiGe", "space_group": "F-43m", "property": "large polarons", "method": {"name": "r²SCAN, by Fröhlich's model and Feynman's solution of it, from the band masses, the Born charges and the vibrations at Γ", "program": "dft", "known_error": "In our tests on six simple semiconductors and halides, the electrons' coupling lay within 20% of the value that follows from measurements in five (listed by Devreese, arXiv:cond-mat/0004497) and was half of it in CuCl (whose measured phonon we took from memory), and holes, edges of d or f bands and compounds of Pb, Bi or Po weren't tested."}, "notes": ["Spin–orbit coupling is left out. Where an edge is made of the levels of Hf, other than s levels, it can change that carrier's mass severalfold, and the other values change with the mass.", "Masses are in electron masses, at the polar phonons' energy from each band edge, and α is the Fröhlich coupling. The model leaves out short-range forces, which can trap a carrier whatever its α.", "The remaining notes are on the crystal's structure and ground state.", "In an intermetallic compound, boride, carbide or silicide of a transition metal, the gap in r²SCAN can be too wide as well as too narrow."], "caution": "Some of these results are doubtful; see the notes after them.", "structure": {"cell": {"a": 5.818}, "sites": [["Hf", "4a", 0, 0, 0], ["Ni", "4c", 0.25, 0.25, 0.25], ["Ge", "4b", 0.5, 0.5, 0.5]], "relaxed_in": "r²SCAN", "starting_structure": "a calculated one from the Open Quantum Materials Database"}, "values": {"electron_frohlich_coupling": 0.203, "electron_polaron_binding_meV": 6.8, "electron_polaron_mass_m_e": 0.68, "hole_frohlich_coupling": 0.219, "hole_polaron_binding_meV": 7.4, "hole_polaron_mass_m_e": 0.71, "mean_longitudinal_polar_phonon_meV": 34}, "ground_state": {"method": "r²SCAN", "program": "dft", "energy_above_hull_meV_per_atom": 0, "magnetic_order": "none"}, "notes_on_the_results": {"notes": ["ε∞ is 17.65 and ε₀ is 22.1, and 1/ε∞ − 1/ε₀, as a mean over directions, is 0.0114. The longitudinal polar modes that screen most lie at about 34 meV.", "Electrons, at X: the conductivity mass is 0.65, and α uses ⟨√m⟩² = 0.79. Summed over the polar modes, α is 0.20, and with a mean phonon of 34 meV the length √(ħ/2mω) is 12.0 Å. The polaron is bound by 6.8 meV, and its mass is 0.68. With the band's anisotropy, the coupling adds to the polaron's mass, to first order, as α = 0.25 would in a round band. By direction and band, the masses run from about 0.46 to 4.0 or more, so one mass stands for them only roughly.", "Holes, at Γ: the conductivity mass is 0.68, and α uses ⟨√m⟩² = 0.91, over 3 bands. Summed over the polar modes, α is 0.22, and with a mean phonon of 34 meV the length √(ħ/2mω) is 11.1 Å. The polaron is bound by 7.4 meV, and its mass is 0.71. By direction and band, the masses run from about 0.20 to 6.1 or more, so one mass stands for them only roughly.", "Each band within 0.12 eV of an edge is calculated out to 0.4 Å⁻¹ from it, and interpolated smoothly between the calculated directions. The conductivity mass is from the carriers' mean squared speed in those bands, by Boltzmann's weights. Their kT is set to two fifths of the phonons' energy, so that a parabolic band's current would be carried at that energy.", "For the coupling and the range of masses, a band is taken as a parabola in each direction, which understates α and the polaron's mass where it flattens further out. Where it doesn't reach the phonons' energy, the parabola is fitted where it comes nearest to that, and is rough. In the coupling, a split-off band counts by its Boltzmann factor at 300 K, or is left out if it's over 0.04 eV away and flat in some direction. A polaron's mass is the conductivity mass times the factor that Feynman's whole solution gives for the ellipsoid that best fits its band.", "With so narrow a calculated gap, ε∞ and a light band's mass can be far off, and the polarons' values with them."]}, "run_times": {"this_property": ["r²SCAN DFPT Γ-point phonons, permittivity and Born charges with their ground state (3 atoms, 7×7×7 k-mesh, further k-points of its own for the field's response): 24 s on 4 vCPUs (Intel Xeon).", "r²SCAN single point with band energies, 2 runs (3 atoms, 432 k-points): 10 s (bands at 56 k-points) and 10 s (bands at 49 k-points) on 4 vCPUs (Intel Xeon).", "r²SCAN single point with band energies (3 atoms, 432 k-points, bands at 169 k-points): 9 s on 4 vCPUs (Intel Xeon).", "Together these used 3.5 vCPU-minutes."]}}